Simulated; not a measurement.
{"subject": "Diffusion of one Mo adatom on W(110) under 1.5% of biaxial compression", "series": ["Adatoms on W(110) under 1.5% of biaxial compression, in which the adatom changes", "Mo adatoms on W(110), under strain, in which the biaxial strain changes"], "substrate": "The cell has W₆₄ and one adatom, in 10.79 × 10.79 Å at 109°, and is 22.2 Å high. It was cut from the bcc crystal (a = 3.162 Å in r²SCAN+rVV10), with close-packed rows along x, and its lowest 32 atoms are held. The clean slab was relaxed in each semilocal method, also from one random shake, which found nothing lower by over 0.02 eV. No other reconstruction was tried, whatever the real face does.", "method": {"r²SCAN+rVV10": "Plane-wave PAW in the DFT code, with a cutoff of 450 eV (the middle of a smooth one), 3 × 3 k-points centred on Γ, Gaussian smearing of 0.15 eV extrapolated to zero, and a dipole correction. Sites and saddles were run without spin, unless a test of each found a lower magnetic state. Each site and saddle is converged to 0.03 eV/Å on DFT's own forces, and each saddle's DFT curvature along its path is negative or nearly zero, unless a doubt says otherwise. Forces had an SCF tolerance of 1e-6 eV an atom, which is looser than the default. Each energy had the default, and the program's search for lower electronic states.", "PBEsol": "Converged in the same way at its own lattice constant (-0.2%), with a cutoff of 420 eV. Its points began at r²SCAN+rVV10's, and it had no search of its own for other sites or paths.", "RPBE": "Converged in the same way at its own lattice constant (+1.1%), with a cutoff of 420 eV. Its points began at r²SCAN+rVV10's, and it had no search of its own for other sites or paths.", "search": "The learned potential PET-MAD-S v1.6.0 and then PET-OMat-S v1.0.0, corrected to this case's 10 r²SCAN+rVV10 points, proposed the structures. From 6 unlike places it found 1 site and traced 2 paths between sites, and 2 exchanges with one surface atom, of which DFT followed the lowest if it came within about 0.6 eV of the hops. Every energy here is DFT's, but which sites a saddle joins, and the stability of each point in other directions, rest on that corrected potential. An exchange that DFT didn't follow can still end far below the adatom's lowest site.", "left_out": "The energies have no zero-point or thermal part, and no spin–orbit coupling. The cell is neutral, and the surface has no defects but those named."}, "known_errors": ["No measurement on a strained, capped, alloyed or partly covered metal was compared. Against 87 measured barriers on flat faces, mostly of metals, r²SCAN+rVV10's median error is 26% (0.08 eV), more often too high than too low, which misses our mark of 20%. Between cases that share an adatom or a substrate and differ by over 0.1 eV, it has the right order in 169 of 186 pairs, with a mean error of 47% of the mean difference. The measurements have errors too, and those of different laboratories sometimes differ severalfold. On the 67 that all three have, the median errors are 25% in r²SCAN+rVV10, 26% in PBEsol and 19% in RPBE.", "Against 26 measured adsorption energies of metal atoms, nearly all on metals, r²SCAN+rVV10's median error is 26% (0.53 eV; always guessing the measured median gives 15%), and it binds too strongly in 21. That misses our mark of 10%.", "A harder search from other starts, begun on another potential, was made for 24 random cases of this sort. It changed none of 31 barriers by over 0.03 eV, and 2 more had a value in only one of the searches. Rearranged structures are only met by chance, and it met one over 0.1 eV below the usual search's lowest in 1 of those cases. In one its lowest site was 1.6 eV (20%) higher.", "In 15 random cases on flat metals, two more layers with a finer k-mesh and more vacuum changed barriers by a mean of 0.01 eV (2% of their mean size) and at most 0.03 eV, and adsorption energies by a mean of 0.04 eV (1% or less of their mean size) and at most 0.14 eV. In 1 case the larger cell gave no barrier. In one more the two cells' lowest sites were unlike structures, 2.8 eV apart.", "In 11 random cases on flat metals, a wider cell changed barriers by a mean of 0.01 eV (3% of their mean size) and at most 0.07 eV, and adsorption energies by a mean of 0.04 eV (1% of their mean size) and at most 0.11 eV. In one more the two cells' lowest sites were unlike structures, 1.1 eV apart."], "meanings": "An adsorption energy is from the clean slab and the free atom, and is negative where the atom binds. A barrier for hopping is the highest saddle on the lowest route that was found from the adatom's lowest site to a copy of it, less that site's energy. A structure counts as rearranged, and not as a site, if an atom of the slab has left its place, or if the adatom lies over 2 Å below where it would touch the slab from above (by covalent radii).", "energies_eV": {"barrier for hopping, in the easiest direction": {"r²SCAN+rVV10": 0.801, "PBEsol": 0.799, "RPBE": 0.763}, "adsorption energy": {"r²SCAN+rVV10": -5.243, "PBEsol": -6.193, "RPBE": -5.049}}, "agreement_between_methods": ["The barrier for hopping spans 0.038 eV among these 3 methods, or 5% of their mean size.", "The adsorption energy spans 1.144 eV among these 3 methods, or 21% of their mean size.", "They agree on the sign of each energy that more than one of them gives."], "rates_per_second": {"about": "At 25, 100, 250 and 400 °C, for crossing one copy of that saddle from the site that its barrier counts from, by transition-state theory with no tunnelling or recrossing. Every method takes r²SCAN+rVV10's prefactors, which treat the adatom alone, on a held slab, as a quantum harmonic oscillator. The prefactors haven't been checked against measurements, and an error of 0.1 eV in a barrier changes a rate 49-fold at 25 °C and 5.6-fold at 400 °C.", "hopping, in the easiest direction": {"prefactor": "2.0e12, 2.0e12, 2.0e12, 2.0e12 (from vibrations of 1.9, 4.5 and 7.6 THz at the site, and 4.2 and 7.7 THz across the saddle)", "r²SCAN+rVV10": "5.8e-2, 3.1e1, 3.9e4, 2.0e6", "PBEsol": "6.3e-2, 3.2e1, 4.0e4, 2.1e6", "RPBE": "2.6e-1, 1.0e2, 9.0e4, 3.9e6", "fastest_over_slowest": "4.4, 3.3, 2.3, 1.9"}}, "routes_in_r²SCAN+rVV10": {"barrier for hopping, in the easiest direction": "Routes of this height span the whole plane. On the corrected potential one of them has 1 move, of 2.7 Å, and advances by (-2.7, 0.0) Å."}, "sites_and_saddles_in_r²SCAN+rVV10": {"lowest site": {"place": "a long bridge (the lattice's own site)", "nearest_neighbours_A": "2 W at 2.45, 1 W at 2.78, 1 W at 2.79", "height_over_the_clean_slab's_outermost_atom_A": 1.87, "most_displaced_atom_of_the_slab": "W, by 0.12 Å", "adatom's_Bader_charge_e": -0.07, "adatom's_Hirshfeld_moment_muB": 0.0, "change_in_the_work_function_eV": -0.58, "atoms_around_the_adatom_A": "Mo 0.00 0.00 0.00; W 0.92 1.29 -1.86; W -0.92 -1.30 -1.86; W -1.76 1.25 -1.76; W 1.77 -1.25 -1.76; W 0.00 0.00 -4.07"}, "saddle of the hop": {"energy_over_the_lowest_site_eV": 0.801, "place": "a short bridge", "nearest_neighbours_A": "2 W at 2.39", "height_over_the_clean_slab's_outermost_atom_A": 1.9, "most_displaced_atom_of_the_slab": "W, by 0.09 Å", "adatom's_Bader_charge_e": -0.01, "adatom's_Hirshfeld_moment_muB": 0.0, "change_in_the_work_function_eV": -0.54, "adatom's_rough_share_of_the_motion_along_the_path": 0.95, "atoms_around_the_adatom_A": "Mo 0.00 0.00 0.00; W -0.45 1.34 -1.92; W 0.46 -1.34 -1.92; W -2.21 -1.24 -1.83; W 2.21 1.24 -1.83; W -3.14 1.28 -1.86; W 3.14 -1.28 -1.86"}}, "clean_surface": {"work_function_eV": {"r²SCAN+rVV10": 5.06, "PBEsol": 4.96, "RPBE": 4.74}, "top_layer's_d_band_centre_from_the_Fermi_level_eV": {"r²SCAN+rVV10": {"W": -0.02}}}, "free_atom": {"moment_muB": {"r²SCAN+rVV10": 6.0, "PBEsol": 6.0, "RPBE": 6.0}}, "run_times": ["r²SCAN+rVV10 relaxation of a bulk metal in the DFT code (1 atoms): 9 s on 8 vCPUs (AMD EPYC).", "r²SCAN+rVV10 relaxation of a clean slab (64 atoms): 350 s on 16 vCPUs (AMD EPYC).", "search for sites and paths on the learned potential PET-MAD-S v1.6.0 (65 atoms): 100 s on 8 vCPUs (AMD EPYC).", "r²SCAN+rVV10 single points that steer the search in the DFT code, 3 runs (65 atoms): 68 to 490 s each on 16 vCPUs (AMD EPYC, AMD EPYC 9755).", "search for sites and paths on the learned potential PET-OMat-S v1.0.0, corrected to the DFT points so far, 3 runs (65 atoms): 78 to 184 s each on 8 vCPUs (AMD EPYC, Intel Xeon).", "r²SCAN+rVV10 points that settle a minimum, and its search for lower states, in the DFT code (65 atoms): 727 s on 16 vCPUs (Intel Xeon 6975P-C).", "r²SCAN+rVV10 points that settle a saddle, and its search for lower states, in the DFT code (65 atoms): 909 s on 16 vCPUs (Intel Xeon).", "r²SCAN+rVV10 single point of a clean slab, with the search for lower states, in the DFT code (64 atoms): 361 s on 16 vCPUs (AMD EPYC).", "r²SCAN+rVV10 states of a free atom in the DFT code (1 atoms): 25 s on 8 vCPUs (AMD EPYC).", "r²SCAN+rVV10 single points for the adatom's vibrations in the DFT code, 2 runs (65 atoms): 213 to 594 s each on 16 vCPUs (AMD EPYC, Intel Xeon).", "PBEsol relaxation of a bulk metal in the DFT code (1 atoms): 8 s on 8 vCPUs (AMD EPYC).", "PBEsol relaxation of a clean slab, 2 runs (64 atoms): 19 to 473 s each on 16 vCPUs (AMD EPYC, AMD EPYC 9755).", "PBEsol single point of a clean slab, with the search for lower states, in the DFT code (64 atoms): 272 s on 16 vCPUs (Intel Xeon 6975P-C).", "PBEsol states of a free atom in the DFT code (1 atoms): 10 s on 8 vCPUs (AMD EPYC).", "PBEsol points that settle a minimum, and its search for lower states, in the DFT code (65 atoms): 489 s on 16 vCPUs (Intel Xeon).", "PBEsol points that settle a saddle, and its search for lower states, in the DFT code (65 atoms): 481 s on 16 vCPUs (Intel Xeon 6975P-C).", "RPBE relaxation of a bulk metal in the DFT code (1 atoms): 7 s on 8 vCPUs (AMD EPYC).", "RPBE relaxation of a clean slab, 2 runs (64 atoms): 35 to 199 s each on 16 vCPUs (AMD EPYC, Intel Xeon 6975P-C).", "RPBE single point of a clean slab, with the search for lower states, in the DFT code (64 atoms): 560 s on 16 vCPUs (Intel Xeon).", "RPBE states of a free atom in the DFT code (1 atoms): 9 s on 8 vCPUs (AMD EPYC).", "RPBE points that settle a minimum, and its search for lower states, in the DFT code (65 atoms): 227 s on 16 vCPUs (AMD EPYC).", "RPBE points that settle a saddle, and its search for lower states, in the DFT code (65 atoms): 573 s on 16 vCPUs (Intel Xeon)."]}